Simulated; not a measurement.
{"title": "Infrared bands before and after a step. BH₃(g) → BH₂* + H*, at two neighbouring top atoms (bare Si and bare Si) on otherwise H-covered Si(111)", "sort": "dissociative adsorption", "process": "epitaxy on Si from the vapour, or its doping, pretreatment or contamination", "equation": "BH₃(g) → BH₂* + H*", "surface": "H-covered Si(111): unreconstructed. Each dangling bond bears H, except at the reacting site. The site is two neighbouring top atoms (Si and Si), which are bare. What it costs to uncover a site isn't counted. In the equation, * marks a group on the surface.", "molecules": ["borane"], "series": [{"series": "dissociative adsorption, as the face changes (reaction: BH₃(g) → BH₂* + H*; crystal: Si; cover of the other sites: H)", "what_changes": "the face", "here": "(111), at two neighbouring top atoms (bare Si and bare Si)"}, {"series": "dissociative adsorption, as the reaction changes (crystal: Si; face: (111); cover of the other sites: H; at two neighbouring top atoms (bare Si and bare Si))", "what_changes": "the reaction", "here": "BH₃(g) → BH₂* + H*"}, {"series": "dissociative adsorption, as the crystal changes (reaction: BH₃(g) → BH₂* + H*; face: (111); cover of the other sites: H; site: two neighbouring top atoms)", "what_changes": "the crystal", "here": "Si, at two neighbouring top atoms (bare Si and bare Si)"}], "method": {"structures": "The slab has 8 atomic layers, and was built at the bulk's r²SCAN+rVV10 lattice constants. Its lowest two layers are held, as is the underside's ending of H. The top's reconstruction and cover were chosen, and weren't tested against others. A learned potential (or in a few steps a rule) proposed the step's product, and r²SCAN+rVV10 in our DFT code relaxed it and the surface before the step. Lower forms may exist. The periodic cell is 11.53 by 11.53 Å at 120°, with about 10 Å of vacuum along z. For this record each method relaxed all but the 27 held atoms again, in that same cell, by our quasi-Newton optimiser on VASP's forces, to 0.015 eV/Å unless a doubt says otherwise.", "dft": "Plane-wave PAW DFT in VASP 6.6.1, with a cutoff of 520 eV, a 2×2 mesh of k-points shifted from Γ by 0.5 and 0.5 of a step, Gaussian smearing of 0.02 eV, a dipole correction, and no spin unless a note says so. A value is r²SCAN+rVV10's unless it names another method.", "vibrations": "Each method's force constants are from central differences of its forces, at ±0.03 Å, or ±0.015 Å for an H on C, N, O, F or another H. Only the atoms whose positions are listed move: the added and the reacting groups, some other groups whose bond to H the step stretches, shortens or turns, and some of the atoms that hold them. The others are held in place, and atoms that a translation of the slab relates share their constants.", "bands": "A band gathers nearby modes with one assignment, and gives their summed intensity and their mean wavenumber, weighted by the intensities of r²SCAN+rVV10's modes. Another method's modes, and those with every moving H replaced by D, are matched by overlap, and left out where that is poor. Modes under 300 cm⁻¹ aren't given, nor the slab's own, nor most that are dark because like groups move out of phase. A band's coupling is the kinetic energy that the held neighbours would have as free masses, as a share of its own. It's stated from 4%, where the band is less sure, and the band is left out from 8%, or from 30% for a ligand's own motion. Some that are given still lie among the slab's own phonons, and would mix with them.", "assignments": "Our code makes the assignments, by each bond's share of the potential energy and the bends' kinetic energies. Shares are rough for bends, and for bonds in a ring or a bridge, so a name with a share under half is unsure too. “On” lists a group's bonded neighbours, and a dash says nothing of a bond's order. Symmetric and antisymmetric compare a bridge's bonds to like atoms, and otherwise the like bonds of the atom that is named first. A force constant is the Cartesian one between the bond's two atoms, along the bond, and not a valence one.", "intensities": "An intensity is the usual double-harmonic one, per mole of cells, for only the named directions of the field. The normal one is from the slope of the whole cell's dipole, so it includes the slab's screening, and is that for a field in the vacuum. That slope is found from the forces in fields of ±0.1 V/Å. No in-plane one is given for a structure with spin, a gap under 0.5 eV or Born charges that failed our checks, where a band that looks weak may be strong for a field along the surface.", "anharmonicity": "“With anharmonicity” is an estimate for stretches of H, which takes each bond as a Morse oscillator whose exponent is from DFT's forces at ±0.06 Å, with one exponent for all of a carbon's H. It's rough for hydrogen-bonded groups."}, "known_errors": ["Against 31 measured bands of groups on semiconductors, r²SCAN+rVV10's wavenumbers (with anharmonicity for stretches of H, and otherwise harmonic) are a median 0.6% off, or 12 cm⁻¹, with 12 too high. 30 are within 6%, and the worst is 7% off. Of 23 differences of 20 cm⁻¹ or more between like bands, 23 have the right sign, and their median error is 30%. That passed our marks, which were a median of 2.5%, nine in ten within 6%, four signs in five, and differences to 50%.", "Intensities weren't checked on surfaces. In 21 measured bands of 8 small gases, r²SCAN+rVV10's are a median 18% off, and lie between 0.7 and 1.6 times the measured ones, which are themselves unsure by 10 to 20%.", "On 10 structures, letting one more shell of atoms move moved the bands above 1200 cm⁻¹ by a median of under 0.1% (at most 0.9%), and moved or split the lower ones by a median 0.7% (at most 7.4%). The former's intensities of over 10 km/mol changed by a median of under 1% (at most 87%).", "On 10 structures, a cutoff of 800 eV with finer grids (or on a metal a finer k-mesh and semicore shells) moved the bands above 1200 cm⁻¹ by a median 0.4% (at most 0.9%), and moved or split the lower ones by a median 0.2% (at most 2.1%). The former's intensities of over 10 km/mol changed by a median 3% (at most 25%).", "Wavenumbers are unscaled, and are for this one structure at rest, with its periodic images moving in phase. Overtones, Fermi resonances, line widths, temperature, other conformers and sites, and coupling to groups that are held are all left out."], "after_the_step": {"moving_atoms": "BSi₂H₃", "modes_given": "9 of 18", "bands": [{"assignment": "antisymmetric B–H stretch of BH₂ on Si", "at": "B89", "modes": 1, "harmonic_per_cm": {"r²SCAN+rVV10": 2647, "rev-vdW-DF2": 2585}, "with_anharmonicity_per_cm": 2547, "harmonic_with_D_per_cm": 1979, "normal_intensity_km_per_mol": {"r²SCAN+rVV10": 0.0, "rev-vdW-DF2": 0.0}, "bond_Å": {"r²SCAN+rVV10": 1.194, "rev-vdW-DF2": 1.202}, "force_constant_eV_per_Å2": 22.1}, {"assignment": "symmetric B–H stretch of BH₂ on Si", "at": "B89", "modes": 1, "harmonic_per_cm": {"r²SCAN+rVV10": 2560, "rev-vdW-DF2": 2501}, "with_anharmonicity_per_cm": 2461, "harmonic_with_D_per_cm": 1853, "normal_intensity_km_per_mol": {"r²SCAN+rVV10": 28, "rev-vdW-DF2": 26}, "bond_Å": {"r²SCAN+rVV10": 1.194, "rev-vdW-DF2": 1.202}, "force_constant_eV_per_Å2": 22.1}, {"assignment": "Si–H stretch of SiH on three Si", "at": "Si5", "modes": 1, "harmonic_per_cm": {"r²SCAN+rVV10": 2149, "rev-vdW-DF2": 2073}, "with_anharmonicity_per_cm": 2069, "harmonic_with_D_per_cm": 1546, "bond_Å": {"r²SCAN+rVV10": 1.494, "rev-vdW-DF2": 1.508}, "force_constant_eV_per_Å2": 15.9}, {"assignment": "scissor of BH₂ on Si", "at": "B89", "modes": 1, "harmonic_per_cm": {"r²SCAN+rVV10": 1132, "rev-vdW-DF2": 1104}, "harmonic_with_D_per_cm": 864}, {"assignment": "wag of BH₂ on Si", "at": "B89", "modes": 1, "harmonic_per_cm": {"r²SCAN+rVV10": 878, "rev-vdW-DF2": 846}, "harmonic_with_D_per_cm": 699}, {"assignment": "Si–B stretch of BH₂ on Si", "at": "B89", "modes": 1, "harmonic_per_cm": {"r²SCAN+rVV10": 657, "rev-vdW-DF2": 642}, "harmonic_with_D_per_cm": 613, "normal_intensity_km_per_mol": {"r²SCAN+rVV10": 2.0, "rev-vdW-DF2": 2.1}, "bond_Å": {"r²SCAN+rVV10": 1.975, "rev-vdW-DF2": 1.98}, "force_constant_eV_per_Å2": 12.1}, {"assignment": "bend of SiH on three Si", "at": "Si5", "modes": 2, "harmonic_per_cm": {"r²SCAN+rVV10": 630, "rev-vdW-DF2": 606}, "range_per_cm": [626, 635], "harmonic_with_D_per_cm": 470, "normal_intensity_km_per_mol": {"r²SCAN+rVV10": 0.0, "rev-vdW-DF2": 0.0}}, {"assignment": "rock of BH₂ on Si", "at": "B89", "modes": 1, "harmonic_per_cm": {"r²SCAN+rVV10": 619, "rev-vdW-DF2": 608}, "harmonic_with_D_per_cm": 500, "normal_intensity_km_per_mol": {"r²SCAN+rVV10": 0.0, "rev-vdW-DF2": 0.0}}], "agreement": "rev-vdW-DF2's wavenumbers lie a mean 2.8% below r²SCAN+rVV10's, and it agrees on the order of 3 of 3 pairs of bands 20 to 200 cm⁻¹ apart.", "positions_Å": "Si1 -0.03 2.20 16.43; Si5 1.93 5.55 16.40; B89 0.46 2.48 18.32; H90 1.94 5.57 17.90; H91 0.15 3.49 18.89; H92 1.18 1.71 18.88"}, "difference_spectrum": {"about": "r²SCAN+rVV10's harmonic spectrum of the moving groups alone, after the step less before, for a field along the normal, with Gaussian lines 20 cm⁻¹ wide at half height. These are its largest peaks above 950 cm⁻¹ that come from the bands given, each as the km/mol of one line of the same height. A band that only shifts makes a loss beside a gain, though one of the two can be too low or too weak to be listed. Gases aren't included. Nor are any groups that were held, whose intensities can change by as much or more, as an adsorbate screens or turns them.", "peaks": [{"per_cm": 2560, "gain": 28, "mostly": "symmetric B–H stretch of BH₂ on Si"}, {"per_cm": 2149, "mostly": "Si–H stretch of SiH on three Si"}, {"per_cm": 1132, "mostly": "scissor of BH₂ on Si"}]}, "notes": ["PBEsol gives no values after the step. It relaxed to another structure than r²SCAN+rVV10's, in which Si14–B89 formed.", "No bands were calculated before the step, where the reacting site has only bare atoms."], "run_times": ["r²SCAN+rVV10 relaxation in VASP, after a rough warm-up in PBEsol (92 atoms): 669 s on 32 vCPUs (AMD EPYC).", "r²SCAN+rVV10 force constants and dipole derivatives by finite differences in VASP, after a rough warm-up in PBEsol, 2 runs (92 atoms): 3,392 to 4,183 s each on 32 vCPUs (AMD EPYC).", "r²SCAN+rVV10 forces in two fields along the normal in VASP, after a rough warm-up in PBEsol (92 atoms): 621 s on 32 vCPUs (AMD EPYC).", "rev-vdW-DF2 relaxation in VASP, after a rough warm-up in PBEsol (92 atoms): 1,116 s on 16 vCPUs (AMD EPYC).", "rev-vdW-DF2 force constants and dipole derivatives by finite differences in VASP, after a rough warm-up in PBEsol (92 atoms): 4,822 s on 16 vCPUs (AMD EPYC).", "rev-vdW-DF2 forces in two fields along the normal in VASP, after a rough warm-up in PBEsol (92 atoms): 630 s on 16 vCPUs (AMD EPYC).", "PBEsol relaxation in VASP, after a rough warm-up in PBEsol (92 atoms): 990 s on 16 vCPUs (Intel Xeon).", "PBEsol force constants and dipole derivatives by finite differences in VASP, after a rough warm-up in PBEsol (92 atoms): 3,410 s on 16 vCPUs (AMD EPYC).", "PBEsol Born charges by perturbation theory in VASP, after a rough warm-up in PBEsol (92 atoms): 1,726 s on 16 vCPUs (AMD EPYC).", "PBEsol forces in two fields along the normal in VASP, after a rough warm-up in PBEsol (92 atoms): 337 s on 16 vCPUs (Intel Xeon)."]}